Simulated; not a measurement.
{"formula": "AlSb", "space_group": "F-43m", "property": "a dopant's or impurity's charge states, levels and formation energy", "of": {"defect": "interstitial Li"}, "series": ["Guests between the atoms in AlSb (F-43m)", "Li between the atoms in different crystals"], "results": {"r²SCAN+rVV10": {"method": {"name": "r²SCAN+rVV10 supercell at one k-point, searched from several starting structures in PBEsol, corrected for its size, and set against HSE06's band edges, with the energies of the states that are stable or nearly so from a larger supercell of 128 atoms at four k-points", "program": "VASP 6.6.1 for the supercells and the alignment of the band edges, and our DFT code for the host's permittivities, gap in HSE06 and competing phases, with our own scripts for the search, the relaxations and the size correction", "known_error": "As it's run here, against 10 measured levels of interstitials (all in Si or Ge), this method was 0.08 eV off on average, or 7% of the gap (18% at worst), where guessing mid-gap is 27% off. Any that it didn't find in the gap (2) count as at its edge. That passed our mark. The tests of the method as it's run here weren't blind: the calculation, and our rules for which values count, were refined after results on those cases had been seen, though nothing was fitted to them. Formation energies were checked only for 8 interstitial 3d metals in Si, and were 0.43 eV (16%) from measured ones on average, and mostly too low.", "formation_energies": "They are VASP's, all lowered by 0.02 eV, which is our DFT code's difference from it on single points at a charge of +1, each with its own elements. That is because VASP's PAW files here are lighter."}, "values": {"host_band_gap_in_HSE06_eV": 1.76, "stable_charges": [1, 0], "transition_levels": [{"charges": "+1/0", "rests_on": "a hydrogen-like model with r²SCAN's band mass", "above_valence_band_eV": 1.72, "below_conduction_band_eV": 0.03, "kind": "shallow donor"}], "formation_energy_with_fermi_level_at_valence_band_top_eV": {"+1": -0.37, "0": 1.35}, "formation_energy_with_fermi_level_in_mid_gap_eV": 0.5, "growth_for_these_energies": {"favours_the_defect": "most", "chemical_potentials_from_elements_at_0_K_eV": {"Li": -0.85}, "in_equilibrium_with": ["elemental Al", "solid Li₃AlSb₂ from our own calculations"]}}, "bader_charges": {"method": "Bader's partition of r²SCAN+rVV10's density in our DFT code, on VASP's structures and spins, in units of e. They are usually much smaller than formal charges.", "by_the_cell's_charge": {"+1": {"guest": 0.87, "nearest_neighbours": [{"element": "Al", "count": 6, "mean_charge": 1.82, "in_the_perfect_crystal": 1.84}, {"element": "Sb", "count": 4, "mean_charge": -1.9, "in_the_perfect_crystal": -1.84}]}}}, "second_code": {"method": "Our DFT code repeated the stable states in r²SCAN+rVV10 as single points on VASP's structures and spins, with its own PAW files and its own energies of the elements. It then searched each for a lower electronic state, with the spin free and the atoms held. The structures, the band edges, any change in a larger supercell and any hydrogen-like estimate are taken from the first calculation, so those aren't checked.", "formation_energy_from_the_elements_in_mid_gap": {"VASP_eV": -0.33, "dft_eV": -0.34, "difference_as_percent": -5.2}, "search_by_charge": {"+1": "It found no state more than 0.05 eV lower."}}}, "HSE06": {"method": {"name": "HSE06 supercell at one k-point, with the atoms relaxed from where r²SCAN+rVV10 left them after a search in PBEsol, and corrected for its size, with r²SCAN+rVV10's changes of energy in a larger supercell of 128 atoms at four k-points", "program": "Our DFT code, after the semilocal runs in VASP 6.6.1, with our own scripts for the search, the relaxations and the size correction", "known_error": "As it's run here, against 9 measured levels of interstitials (all in Si or Ge), this method was 0.13 eV off on average, or 12% of the gap (28% at worst), where guessing mid-gap is 26% off. Any that it didn't find in the gap (2) count as at its edge. That missed our pass mark, since it lacked over a fifth of the levels. It gave no value for 1 more. The tests of the method as it's run here weren't blind: the calculation, and our rules for which values count, were refined after results on those cases had been seen, though nothing was fitted to them."}, "values": {"host_band_gap_eV": 1.76, "stable_charges": [1, 0], "transition_levels": [{"charges": "+1/0", "rests_on": "a hydrogen-like model with r²SCAN's band mass", "above_valence_band_eV": 1.72, "below_conduction_band_eV": 0.03, "kind": "shallow donor"}]}}, "DD-RSH-CAM": {"method": {"name": "DD-RSH-CAM supercell at one k-point, with the atoms relaxed from where r²SCAN+rVV10 left them after a search in PBEsol, and corrected for its size, with r²SCAN+rVV10's changes of energy in a larger supercell of 128 atoms at four k-points", "program": "Our DFT code, after the semilocal runs in VASP 6.6.1, with our own scripts for the search, the relaxations and the size correction", "known_error": "As it's run here, against 9 measured levels of interstitials (all in Si or Ge), this method was 0.23 eV off on average, or 20% of the gap (54% at worst), and mostly too high, where guessing mid-gap is 26% off. Any that it didn't find in the gap (2) count as at its edge. That missed our pass mark, since it lacked over a fifth of the levels. It gave no value for 1 more. The tests of the method as it's run here weren't blind: the calculation, and our rules for which values count, were refined after results on those cases had been seen, though nothing was fitted to them."}, "values": {"host_band_gap_eV": 1.79, "stable_charges": [1, 0], "transition_levels": [{"charges": "+1/0", "rests_on": "a hydrogen-like model with r²SCAN's band mass", "above_valence_band_eV": 1.76, "below_conduction_band_eV": 0.03, "kind": "shallow donor"}]}}}, "agreement": "The functionals r²SCAN+rVV10, HSE06 and DD-RSH-CAM agree that this defect can turn positive (a donor level), and that it is stable at a charge of +1 and 0. A level counts here however deep it is, and needn't dope the crystal. The one level that can be compared is (+1/0): r²SCAN+rVV10, HSE06 and DD-RSH-CAM make it shallow by the same hydrogen-like model, and differ by under 1% of the gap. These results aren't independent: the hybrids start from r²SCAN+rVV10's structures and spins, or from each other's, and try no other charge, and r²SCAN+rVV10 takes HSE06's band edges.", "formation_energy_from_the_elements_in_mid_gap": {"about": "The guest comes from its element at 0 K, and any atom that it replaces returns to its own, so no compound limits their chemical potentials. The Fermi level is in the middle of HSE06's gap, and each method has its own lowest charge there. The elements have r²SCAN's structures and magnetic orders in each method, but for weak moments and moves worth under 0.05 eV, and any change that r²SCAN found in a larger supercell is added in each. Unless it's noted otherwise, the r²SCAN and rev-vdW-DF2 values are VASP's, shifted by our DFT code's difference from it on single points in r²SCAN. The HSE06 value comes from the same code and supercells as its levels, with no dispersion forces. The rev-vdW-DF2 value comes from single points in VASP on r²SCAN's structures and spins, at each charge within 0.5 eV of the lowest in r²SCAN. HSE06's and rev-vdW-DF2's formation energies haven't been checked against measurements.", "r²SCAN+rVV10": {"program": "VASP, shifted towards our DFT code", "charge": 1, "energy_eV": -0.34}, "HSE06": {"program": "our DFT code", "charge": 1, "energy_eV": -0.22, "by_charge_with_fermi_level_at_valence_band_top_eV": {"+1": -1.1}}, "rev-vdW-DF2": {"program": "VASP, shifted towards our DFT code", "charge": 1, "energy_eV": -0.25}, "agreement": {"on_the_sign": "they agree", "spread_eV": 0.12, "spread_as_percent_of_the_mean_size": 44}}, "explaining_quantities": {"about": "These are for the first supercell, and the charges that came out stable, except those whose energy is only an estimate. Each functional relaxes from the last one's structure, and stops once it's predicted to gain under 8 meV more (16 in r²SCAN, after its first step), so distances may be a few hundredths of an Å off its own minimum, or still the last one's. One k-point can split bonds that should be equal, by as much as 6% for a soft centre in a narrow gap, and so a splitting of that size doesn't show a real distortion. A guest's move off its site may be false too. Orbitals are Kohn–Sham ones at the supercell's one k-point, which misses the band edges, and count from that functional's own valence-band top with no correction for the cell's charge, so they aren't transition levels. The nearest atoms needn't all be bonded.", "host_band_edges_on_r²SCAN+rVV10's_structure_with_the_mean_potentials_aligned": {"r²SCAN+rVV10": {"valence_band_top_eV": 0.0, "conduction_band_bottom_eV": 1.42}, "HSE06": {"valence_band_top_eV": -0.26, "conduction_band_bottom_eV": 1.49}}, "host_static_permittivity_in_r²SCAN_principal_values": [11.5, 11.5, 11.5], "r²SCAN+rVV10": {"moments_and_shares": "within VASP's atomic spheres", "by_charge": {"+1": {"no_atom_moved_in_this_functional": true, "nearest_atoms_Å": {"Sb": [2.69, 2.71, 2.74, 2.75], "Al": [3.08, 3.1, 3.11, 3.13, 3.14, 3.14]}, "largest_move_of_a_host_atom_Å": 0.08, "the_cell's_moment_μB": 0, "highest_filled_orbital": {"eV": -0.14, "percent_on_the_guest": 0}, "lowest_empty_orbital": {"eV": 1.66, "percent_on_the_guest": 3}}}}, "HSE06": {"moments_and_shares": "Hirshfeld's and Voronoi's, in our DFT code", "by_charge": {"+1": {"no_atom_moved_in_this_functional": true, "nearest_atoms_Å": {"Sb": [2.69, 2.71, 2.74, 2.75], "Al": [3.08, 3.1, 3.11, 3.13, 3.14, 3.14]}, "largest_move_of_a_host_atom_Å": 0.08, "the_cell's_moment_μB": 0, "highest_filled_orbital": {"eV": -0.19, "percent_on_the_guest": 0}, "lowest_empty_orbital": {"eV": 2.01, "percent_on_the_guest": 3}}}}, "DD-RSH-CAM": {"moments_and_shares": "Hirshfeld's and Voronoi's, in our DFT code", "by_charge": {"+1": {"no_atom_moved_in_this_functional": true, "nearest_atoms_Å": {"Sb": [2.69, 2.71, 2.74, 2.75], "Al": [3.08, 3.1, 3.11, 3.13, 3.14, 3.14]}, "largest_move_of_a_host_atom_Å": 0.08, "the_cell's_moment_μB": 0, "highest_filled_orbital": {"eV": -0.18, "percent_on_the_guest": 0}, "lowest_empty_orbital": {"eV": 2.04, "percent_on_the_guest": 3}}}}}, "structure": {"host": {"relaxed_in": "r²SCAN+rVV10", "relaxed_by": "our DFT code", "cell": {"a": 6.158}, "sites": [["Al", "4a", 0, 0, 0], ["Sb", "4c", 0.25, 0.25, 0.25]], "starting_structure": "a measured one from the Crystallography Open Database"}, "defect_in_r²SCAN+rVV10": {"supercell_vectors_Å": [[9.237, 0.0, -9.237], [0.0, 9.237, -9.237], [9.237, 9.237, 0.0]], "the_16_nearest_atoms_from_the_guest_by_charge_Å": {"+1": [["Sb", -1.56, 1.54, 1.56], ["Sb", 1.59, 1.54, -1.57], ["Sb", -1.54, -1.61, -1.59], ["Sb", 1.6, -1.6, 1.57], ["Al", -3.08, -0.04, -0.02], ["Al", 0.02, 3.1, -0.01], ["Al", 0.02, -0.02, 3.11], ["Al", 0.03, -0.03, -3.13], ["Al", 3.14, -0.02, 0.0], ["Al", 0.03, -3.14, -0.01], ["Sb", -4.59, 1.53, -1.55], ["Sb", -4.58, -1.57, 1.54], ["Sb", 1.57, 4.59, 1.54], ["Sb", -1.52, 4.61, -1.56], ["Sb", -1.52, 1.52, -4.63], ["Sb", 1.57, 1.53, 4.61]]}}}, "notes": {"on all the methods": ["Charges from +1 to −1 were calculated, in a supercell of 54 atoms whose images lie 13.1 Å apart. There, at one mean-value k-point, away from Γ, VASP relaxed 36 defect structures with PBEsol, and then, with r²SCAN+rVV10, the best at each charge that the defect held. A relaxation stops, often at its first step in the second functional, once it is predicted to gain under 4 meV more in the first or 8 meV in the second (16 after its first step), and that gain is counted. One that runs out of steps may have up to 50 meV left. The size correction (after Kumagai and Oba) uses a static permittivity of 11.5. Of the structures in PBEsol, 24 began from random places, at a charge of +1. An earlier best structure at each such charge was also relaxed further in PBEsol, towards a tolerance of 0.2 meV. Where PBEsol left other forms near the best there, the lowest few were relaxed in r²SCAN+rVV10 too. Last, two in PBEsol began from the best structure of a nearby charge. That stage found no clearly lower state that is counted.", "At a charge of +1, it has 4 Sb at 2.69 to 2.75 Å and 6 Al at 3.08 to 3.14 Å.", "Only its likeliest places and some random ones were calculated, so a lower one may have been missed.", "A guest that takes a host atom's site, and leaves that atom between the others, can count as this defect too, but the search often misses such forms. The values aren't compared with those of the two as separate defects, which may cost less.", "Only the nearest neighbours are listed, so longer bonds may be left out.", "Every value leaves out spin–orbit coupling, which in r²SCAN+rVV10 narrows the host's gap by 0.21 eV (14%).", "The host was relaxed with its symmetry kept. On a coarser k-mesh that both codes took, VASP's gap with the supercell's PAW files differs from our DFT code's in HSE06 by +0.052 eV (+3.0%), and in DD-RSH-CAM by +0.204 eV (+11.4%). The conduction-band bottom is set by our DFT code's gap, so depths below it from VASP's cells would change by as much against VASP's own.", "DD-RSH-CAM's share of exact exchange comes from the electronic permittivity in r²SCAN, and wasn't made self-consistent. Fitted to the screening in the random-phase approximation on r²SCAN's bands, its inverse range is 1.14 Å⁻¹.", "The search can still miss a lower structure. In 91 settled defects of a random sample, twelve further random starting structures at each charge that they held lowered the least energy at some Fermi level by over 0.1 eV in 11, in r²SCAN's first supercell. The median of those falls was 0.4 eV (17% of the gap), and the largest 1.9 eV. Counting unstable charges too, 27 of 424 states fell by over 0.1 eV. This record's search had one more round than was tested there, and how often that still misses a structure wasn't measured.", "To scale any error here, 0.1 eV is 5.7% of this crystal's gap in HSE06. The tests and other runs of ours that the methods' notes cite mostly used earlier builds of the programs."], "on r²SCAN+rVV10": ["Aligned by the mean electrostatic potential, HSE06's valence-band top lies 0.26 eV below r²SCAN+rVV10's, and its conduction-band bottom 0.07 eV above r²SCAN+rVV10's, whose gap is 1.42 eV with the supercell's settings. Unless it is said below, a deep level stays put while those edges move, so its depth changes by that edge's shift.", "With r²SCAN+rVV10, VASP also relaxed the states that are stable or nearly so in a larger supercell, of 128 atoms whose images lie 17.4 Å apart, and corrected them likewise. That changed their energies by −0.02 eV at +1. In that cell they and the perfect crystal were last relaxed with four k-points in place of one, which by itself changed their energies by up to 0.01 eV. The results include those changes, while the structures are the first cell's. Any other charge takes the change of the nearest one that was repeated. Counting from the valence-band top, the first cell alone gave (+1/0) shallow, about 0.034 eV from the conduction-band bottom by a hydrogen-like model.", "The level (+1/0) is shallow: no deeper state of its electron was found by a search that began in PBEsol, and a hydrogen-like model with a calculated band mass of 0.33 free-electron masses binds it by roughly 0.034 eV.", "From its element at 0 K, whatever else that would form, it costs 0.85 eV less.", "With the Fermi level at the valence-band top, the formation energy is 3.95 eV at a charge of −1. By these runs that charge is never stable, and in a larger cell the defect may not keep it.", "With the Fermi level less than 0.37 eV above the valence-band top its energy is below zero, so it would form until it had pushed the Fermi level back.", "The chemical potentials rest on energies at 0 K in r²SCAN+rVV10, by our DFT code, of the elements, the host and any competing phases, each relaxed within its symmetry and searched for lower magnetic states in small cells. Those phases were picked from lists of known and predicted crystals by earlier calculations and learned potentials' estimates, so one may have been missed. Unmeasured cells that seem to be only the host with a little of the guest weren't counted.", "The potentials depend on a compound of which our lists have no measured structure. If it isn't really so stable, the defect would usually cost less."], "on HSE06": ["Our DFT code then relaxed the perfect cell and three of the defect's structures in HSE06, on the same lattice but without dispersion forces. The perfect cell's atoms hardly moved. The valence-band top is the perfect cell's highest level, moved by HSE06's step from its k-point to the true top, and the gap of 1.8 eV is HSE06's by our DFT code.", "At each structure's end our DFT code searched for a lower electronic state, with the net spin free. The atoms were held in that search, so it can miss a state that is lower only once they have moved. For the states that count it found none more than 0.03 eV lower.", "With r²SCAN+rVV10, VASP also relaxed the states that are stable or nearly so in a larger supercell, of 128 atoms whose images lie 17.4 Å apart, and corrected them likewise. That changed their energies by −0.02 eV at +1. In that cell they and the perfect crystal were last relaxed with four k-points in place of one, which by itself changed their energies by up to 0.01 eV. HSE06 wasn't run in that cell, and its energies at those charges are given the same changes. Any other charge takes the change of the nearest one that was repeated.", "As the Fermi level rises through the gap, the defect's charge goes from +1 to 0. (+1/0) is shallow: no deeper state of its electron was found, and a hydrogen-like model with a calculated band mass of 0.33 free-electron masses binds it by roughly 0.034 eV. No negative state was found to be stable in the gap.", "Counting from the valence-band top, the study from r²SCAN+rVV10's energies, in the same gap, has (+1/0) shallow, about 0.034 eV from the conduction-band bottom by a hydrogen-like model.", "In HSE06 some of the charge is in a band at a charge of 0 and −1, so those are left out.", "The defect's own relaxation in HSE06 gained 0.00 eV at +1.", "These further numbers aren't settled. A state at a charge of 0 isn't counted, since some of the charge is in a band. If it is counted, then by HSE06's own states, at +1, 0 and −1, (+1/0) lies 0.02 eV inside the conduction band. The energy of so spread an electron depends on the cell. At its one k-point, the perfect crystal's lowest empty level lies 0.33 eV above the conduction-band bottom, and the electron gains up to 0.08 eV by exchange with itself.", "A shallow level's depth isn't the hybrid's own, since the model takes the mass and permittivity that the study in r²SCAN used."], "on DD-RSH-CAM": ["Our DFT code then relaxed the perfect cell and three of the defect's structures in DD-RSH-CAM, on the same lattice but without dispersion forces. The perfect cell's atoms hardly moved. The valence-band top is the perfect cell's highest level, moved by DD-RSH-CAM's step from its k-point to the true top, and the gap of 1.8 eV is DD-RSH-CAM's by our DFT code. DD-RSH-CAM's share of exact exchange falls from 100% at short range to 10% at long range, which is the inverse of the crystal's electronic permittivity, and is half way between at 0.4 Å.", "At each structure's end our DFT code searched for a lower electronic state, with the net spin free. The atoms were held in that search, so it can miss a state that is lower only once they have moved. For the states that count it found none more than 0.03 eV lower.", "With r²SCAN+rVV10, VASP also relaxed the states that are stable or nearly so in a larger supercell, of 128 atoms whose images lie 17.4 Å apart, and corrected them likewise. That changed their energies by −0.02 eV at +1. In that cell they and the perfect crystal were last relaxed with four k-points in place of one, which by itself changed their energies by up to 0.01 eV. DD-RSH-CAM wasn't run in that cell, and its energies at those charges are given the same changes. Any other charge takes the change of the nearest one that was repeated.", "As the Fermi level rises through the gap, the defect's charge goes from +1 to 0. (+1/0) is shallow: no deeper state of its electron was found, and a hydrogen-like model with a calculated band mass of 0.33 free-electron masses binds it by roughly 0.034 eV. No negative state was found to be stable in the gap (though the crossing (+1/−1) lies only 0.24 eV inside the conduction band).", "Counting from the valence-band top, the study from r²SCAN+rVV10's energies, in HSE06's gap of 1.8 eV, has (+1/0) shallow, about 0.034 eV from the conduction-band bottom by a hydrogen-like model.", "At a charge of −1 it can rearrange, but the best such structure that was found misses being stable by 0.52 eV where it comes nearest: it has 3 Sb at 2.62 Å and 3 Al at 2.65 to 2.68 Å.", "In DD-RSH-CAM some of the charge is in a band at a charge of 0, so that state is left out.", "The defect's own relaxation in DD-RSH-CAM gained 0.00 eV at +1 and 0.02 eV at −1.", "These further numbers aren't settled. A state at a charge of 0 isn't counted, since some of the charge is in a band. If it is counted, then by DD-RSH-CAM's own states, at +1, 0 and −1, (+1/0) lies 0.05 eV below the conduction-band bottom. The energy of so spread an electron depends on the cell. At its one k-point, the perfect crystal's lowest empty level lies 0.33 eV above the conduction-band bottom, and the electron gains up to 0.16 eV by exchange with itself.", "A shallow level's depth isn't the hybrid's own, since the model takes the mass and permittivity that the study in r²SCAN used."]}, "run_times": ["HSE06 single point, with a search for lower states, in our DFT code (54 atoms): 125 s on 8 vCPUs (AMD EPYC).", "HSE06 relaxation, with a search for lower states, in our DFT code, 4 runs (54 to 55 atoms): 87 to 1,153 s each on 8 vCPUs (AMD EPYC, Intel Xeon).", "HSE06 band edges of the host in our DFT code (2 atoms): 5 s on 16 vCPUs (AMD EPYC).", "DD-RSH-CAM single point, with a search for lower states, in our DFT code (54 atoms): 146 s on 8 vCPUs (AMD EPYC).", "DD-RSH-CAM relaxation, with a search for lower states, in our DFT code, 4 runs (54 to 55 atoms): 109 to 473 s each on 8 vCPUs (AMD EPYC, Intel Xeon).", "DD-RSH-CAM band edges of the host in our DFT code (2 atoms): 6 s on 16 vCPUs (AMD EPYC).", "HSE06 single point of a reference in our DFT code (1 atoms): 7 s on 8 vCPUs (AMD EPYC).", "r²SCAN+rVV10 single point, with a search for lower states, in our DFT code, 2 runs (54 to 55 atoms): 56 to 137 s each on 8 vCPUs (Intel Xeon).", "r²SCAN+rVV10 single point of a reference in our DFT code (1 atoms): 4 s on 8 vCPUs (Intel Xeon)."]}